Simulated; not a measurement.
{"formula": "Mg4PdIn3", "space_group": "P4/mmm", "property": "electric field gradients and quadrupole couplings", "method": {"name": "r²SCAN", "program": "our DFT code", "known_error": "In our tests on 74 crystals, 83 quadrupole couplings of various elements lay typically 10% from the measured ones, and within 25% four times in five, though small ones can be far off."}, "notes": ["The gradients are for atoms at rest. Vzz is the tensor's principal value of largest size. A coupling is the size of eQVzz/h, for the isotope's tabulated quadrupole moment Q (Stone, IAEA, INDC(NDS)-0833, 2021). A site's number counts its element's sites in the structure's order.", "Spin–orbit coupling is left out, which can move the gradients at and beside In. In our tests it moved some heavy elements' by next to nothing, and Bi's in Bi₂Se₃ by over half.", "The gradient at Pd is what is left of large parts that cancel. In our repeats of gradients over 0.3 × 10²¹ V/m² that passed our other checks, our DFT code's and VASP's sizes differed by over a quarter at 3 of 36 sites of Pd and 12 of 55 of Pt."], "caution": "Some of these results are doubtful; see the notes after them.", "values": {"sites": {"Mg1": {"Vzz_1e21_V_per_m2": 0.28, "asymmetry": 0.0, "isotope": "25Mg", "quadrupole_coupling_size_MHz": 1.32, "highest_NQR_line_MHz": 0.397}, "Mg2": {"Vzz_1e21_V_per_m2": 0.2, "asymmetry": 0.0, "isotope": "25Mg", "quadrupole_coupling_size_MHz": 0.955, "highest_NQR_line_MHz": 0.286}, "Pd": {"Vzz_1e21_V_per_m2": 3.77, "asymmetry": 0.0, "isotope": "105Pd", "quadrupole_coupling_size_MHz": 60.2, "highest_NQR_line_MHz": 18.1}, "In1": {"Vzz_1e21_V_per_m2": -3.04, "asymmetry": 0.0, "Vzz_axis": "along c", "isotope": "115In", "quadrupole_coupling_size_MHz": 56.8, "highest_NQR_line_MHz": 9.47}, "In2": {"Vzz_1e21_V_per_m2": -3.33, "asymmetry": 0.0, "Vzz_axis": "along c", "isotope": "115In", "quadrupole_coupling_size_MHz": 62.1, "highest_NQR_line_MHz": 10.4}}}, "structure": {"cell": {"a": 3.206, "c": 16.223}, "sites": [["Mg", "2g", 0, 0, 0.0946], ["Mg", "2g", 0, 0, 0.364], ["Pd", "1c", 0.5, 0.5, 0], ["In", "1d", 0.5, 0.5, 0.5], ["In", "2h", 0.5, 0.5, 0.2303]], "relaxed_in": "r²SCAN", "starting_structure": "a calculated one from the Alexandria database"}, "ground_state": {"method": "r²SCAN", "program": "our DFT code", "energy_above_hull_meV_per_atom": 12, "magnetic_order": "none"}, "notes_on_the_results": {"notes": ["At In1, a coarser mesh of k-points changes the gradient by 6%.", "By Löwdin's projections, In1's p orbital along the axis of Vzz holds 1.11 electrons, and the two across it 0.83 each on average; In2's p orbital along the axis of Vzz holds 1.15 electrons, and the two across it 0.84 each on average. These counts move charge from anions to cations, so they compare only between sites with like neighbours, and to about 0.03 electron. In our tests such counts followed large changes of a gradient, but not always those of about 10%.", "At Mg1, Mg2 and Pd, a coarser mesh of k-points may change the gradient by up to a quarter, or by 0.04 × 10²¹ V/m² where it is small."]}, "run_times": {"this_property": ["Our DFT code, r²SCAN single point with electric field gradients (8 atoms, 2,400 k-points): 13 s on 16 vCPUs (AMD EPYC).", "Our DFT code, r²SCAN single point with electric field gradients (8 atoms, 1,176 k-points): 19 s on 4 vCPUs (AMD EPYC).", "Our DFT code, r²SCAN single point (8 atoms, 484 k-points): 12 s on 4 vCPUs (AMD EPYC).", "Together these used 5.5 vCPU-minutes."]}}